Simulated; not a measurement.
{"formula": "Y5Mg24", "space_group": "I-43m", "property": "orbital make-up of the electronic states", "method": {"name": "r²SCAN, with Löwdin's projections of the states", "program": "our DFT code", "known_error": "In our tests on 61 crystals, our DFT code and VASP agreed within 0.05 eV on a centre and 1 point on a share nine times in ten, but another choice of orbitals often changes a share by 10 to 60% of itself, and typically moves a centre by 0.1 eV, or by 0.3 for an early metal's d and 0.7 for a metal's p."}, "notes": ["Our DFT code projects the states on free atoms' orbitals, made orthogonal by Löwdin's method, and our own script averages over energy, so counts and shares are approximate.", "A shell's centre is the mean energy of the middle 80% of its filled states, over all its element's atoms, and its marks are the means around their 10% and 90% points. Its count includes its share of the bonds, so a formally empty shell has one too.", "Energies are from the Fermi level, and states are counted down to −17 eV. A shell may have gaps between its marks, so its centre is a mean and needn't be a level. Weight in a distant band can pull a mark far out, and the centre too.", "Densities of states are of both spins, and are converged to about 5%, except beside narrow peaks and in dips. Those at the Fermi level are averaged over about 0.1 eV, so beside a steep edge they take in its tail.", "The d shell of Y is wide enough to take in part of the neighbours' states, so its weight in the filled states and at the Fermi level can be too high."], "caution": "Some of these results are doubtful; see the notes after them.", "structure": {"cell": {"a": 11.255}, "sites": [["Y", "2a", 0, 0, 0], ["Y", "8c", 0.1876, 0.1876, 0.1876], ["Mg", "24g", 0.09, 0.09, 0.7189], ["Mg", "24g", 0.1438, 0.1438, 0.4683]], "relaxed_in": "r²SCAN", "starting_structure": "a calculated one from the Materials Project"}, "values": {"filled_shells": {"Y 4d": {"electrons_per_atom": 2.7, "centre_eV": -1.22, "lower_mark_eV": -3.2, "upper_mark_eV": -0.2}}, "states_at_the_fermi_level_per_eV_per_atom": 0.62, "mean_states_per_eV_per_atom_in_ranges_from_the_fermi_level": {"−1.5 to 0 eV": 0.56, "−0.3 to 0 eV": 0.6, "0 to 0.3 eV": 0.61, "0 to 1.5 eV": 0.61}, "shares_at_the_fermi_level_percent": {"Y 4d": 48, "the rest": 52}, "states_at_the_fermi_level_per_eV_per_atom_of_its_element": {"Y 4d": 1.73}}, "ground_state": {"method": "r²SCAN", "program": "our DFT code", "energy_above_hull_meV_per_atom": 10, "magnetic_order": "ferromagnetic", "kind_of_order_is_decided_in_this_method": false}, "notes_on_the_results": {"notes": ["Within 1.5 eV of the Fermi level the density of states, per eV and atom and averaged over about 0.1 eV, is highest (0.92) at +1.30 eV. It stays above half of that from +0.88 to +1.48 eV. Within 1.5 eV of the Fermi level it is lowest (0.32) at +0.75 eV.", "The rest of the states lies in shells that aren't named, such as most elements' outer s, or in no orbital, as between the atoms. At the Fermi level it is so large that the named shells are a poor description. Most metals' empty p shells aren't projected on, so their neighbours' counts and shares take in part of that weight.", "The remaining notes are on the crystal's structure and ground state.", "The magnetic order is undecided, since the lowest states are too close to rank with confidence. DFT often gives a metal weak moments that the real one lacks, so this one's may not be real."]}, "run_times": {"this_property": ["Our DFT code, r²SCAN single point with density of states (29 atoms, 5×5×5 k-mesh, 9×9×9 k-mesh for the density of states, spin-polarised): 3.1 min on 16 vCPUs (AMD EPYC)."]}}